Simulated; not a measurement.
{"formula": "TlCoPaS3", "space_group": "Cmcm", "property": "lattice thermal conductivity", "of": {"temperature_K": 300}, "method": {"name": "the phonons' Boltzmann equation with three-phonon, four-phonon and isotope scattering but none by electrons or spins, and wave-like tunnelling between branches, on forces from r²SCAN", "program": "The DFT code, phono3py 4.13 and FourPhonon 1.3, with our own scripts for the force constants", "known_error": "In our test on six metals, against the lattice's part in published calculations that have the electrons' scattering, three came within 15% and three were about 2 to 4 times too high, and four carbides and nitrides that we checked for their high values were 4 to 9 times too high."}, "notes": ["The crystal is taken as perfectly ordered, and any mixing of its elements on one kind of site, as in a solid solution, would usually lower the conductivity, and greatly if their masses differ widely.", "The conductivity is a mean over directions, for the perfect lattice as it is at 0 K, whether or not that survives to this temperature.", "The force constants were fitted to the forces in 118 randomly displaced supercells, without the long-range forces of Born charges, which need a gap.", "The forces are those of the ferrimagnetic state that was calculated, at 0 K. Heat that the spins carry is left out, and so is their scattering of phonons. That scattering would lower the lattice's part, above all where the spins are disordered.", "In r²SCAN the crystal has no gap, or one of under 0.1 eV. Heat that electrons carry, which is most of a good metal's, is left out, and so is their scattering of phonons. In our test, InAs, InSb and black phosphorus, whose calculated gaps are under 0.1 eV, came within 13% of their measured conductivities. Cu, TiC and θ-TaN came within 15% of the lattice's part in published calculations that have that scattering, but W was 4 times as high. Al was about 2 to 3.5 times as high as published even without it. TiN, HfN, TaC and NbC, which were checked for their high values, were 4 to 9 times as high as published lattice parts.", "The strongest bonds set the cubic forces' share, which says little of a loosely held atom.", "The carriers' medians are weighted by the heat that each mode carries, and that of the free path needn't be the product of the other two. These medians follow whichever modes still carry the heat, so more scattering can raise them.", "The carriers' speed along a direction is only its part that way, and the figures that name no direction are of the mean.", "Branches are counted from the lowest at each wavevector.", "The phonons' mesh has 750 wavevectors, and a listed mode's share of the heat is that of all its equivalent wavevectors together. The modes nearest Γ also stand for the longer waves that the mesh misses, so their shares, and those of the lowest frequencies, depend on the mesh. The four-phonon rates are sampled at random, so the lifetime and share of a mode that is scattered mostly that way can be far off.", "Tunnelling between branches is in the conductivity, and is left out of the shares of the heat and of the medians.", "An element's sites are numbered in the order in which the structure lists them.", "The heat capacity and the diffusivity too are the vibrations' alone.", "The supercells' electrons are smeared by 0.2 eV, which weakens any anomaly that comes from the Fermi surface.", "Pa is taken as one isotope, and the defects that radioactive decay leaves in a real crystal, which lower its conductivity, are left out.", "Wavevectors q are in the reciprocal axes of the conventional cell. After ≡ comes the shortest equivalent one.", "The vibrations are calculated without spin–orbit coupling, which can shift them with such heavy atoms.", "The remaining notes are on the crystal's structure and ground state.", "Few compounds of Pa have been made, so a missing competing phase is likelier than usual.", "A partly filled 5f shell has several states in r²SCAN, and a calculation can end in one that is up to 0.1 eV per atom above the lowest, with another gap and another ranking of the magnetic orders.", "r²SCAN puts the filled 5f levels of protactinium too high and the empty ones too low, which can close a gap, and then makes its magnetic order unreliable.", "Without a U, r²SCAN can turn an insulating sulfide or selenide with moments into a metal, as r²SCAN did GaV₄S₈ in our tests, though most such metals had no gap in HSE06 either.", "r²SCAN can give a metal moments that are too large, or that the real one lacks, and can choose the wrong order.", "r²SCAN puts the magnetic metals Cr, Fe and Co too low in energy beside many of their compounds, so this crystal's energy above the hull may be too high."], "caution": "Some of these results are doubtful; see the notes after them.", "structure": {"cell": {"a": 3.804, "b": 14.631, "c": 10.099}, "sites": [["Tl", "4c", 0, 0.2535, 0.25], ["Co", "4c", 0, 0.5332, 0.25], ["Pa", "4a", 0, 0, 0], ["S", "4c", 0, 0.9378, 0.25], ["S", "8f", 0, 0.3757, 0.5669]], "relaxed_in": "r²SCAN", "starting_structure": "a calculated one from the Alexandria database"}, "values": {"conductivity_W_per_m_K": 0.88, "conductivity_by_axis_W_per_m_K": {"a": 1.0, "b": 0.29, "c": 1.4}, "isotopically_pure_conductivity_W_per_m_K": 0.9, "conductivity_in_100_nm_grains_W_per_m_K": 0.8, "conductivity_by_axis_within_one_100_nm_grain_W_per_m_K": {"a": 0.92, "b": 0.22, "c": 1.2}, "frequency_below_which_heat_is_carried_in_100_nm_grains_cm-1": {"50%": 71, "90%": 136}, "percent_of_heat_by_the_lowest_three_branches_in_100_nm_grains": 19, "lattice_thermal_diffusivity_mm2_per_s": 0.54, "isochoric_heat_capacity_MJ_per_m3_K": 1.65, "heat_carriers": {"median_free_path_nm": 4.9, "median_speed_km_per_s": 1.3, "median_lifetime_ps": 3.7, "percent_of_heat_capacity_that_carries_half_the_heat": 4.1}, "heat_carriers_along_the_best_direction": {"median_speed_km_per_s": 1.3, "median_lifetime_ps": 3.4, "percent_of_heat_capacity_that_carries_half_the_heat": 2.8}, "heat_carriers_along_the_worst_direction": {"median_speed_km_per_s": 1.3, "median_lifetime_ps": 21, "percent_of_heat_capacity_that_carries_half_the_heat": 0.06}, "frequency_below_which_heat_is_carried_cm-1": {"50%": 67, "90%": 136}, "percent_of_heat_by_frequency_cm-1": {"0 to 25": 22, "25 to 50": 14, "50 to 75": 19, "75 to 100": 14, "100 to 125": 18, "125 to 150": 7, "150 to 175": 0, "175 to 200": 0, "200 to 225": 1, "over 225": 4}, "percent_of_heat_by_branch": {"1": 9, "2": 7, "3": 9, "4": 1, "5": 3, "6": 2, "7 to 36": 70}, "modes_that_carry_the_most_heat": [{"branch": 3, "at": "q = (0, 1/5, 0)", "equivalent_wavevectors": 2, "frequency_cm-1": 12, "speed_km_per_s": 2.5, "lifetime_ps": 59, "percent_of_heat": 2.4}, {"branch": 3, "at": "q = (1/15, 0, 0)", "equivalent_wavevectors": 2, "frequency_cm-1": 18, "speed_km_per_s": 2.6, "lifetime_ps": 24, "percent_of_heat": 1.6}, {"branch": 2, "at": "q = (0, 0, 1/5)", "equivalent_wavevectors": 2, "frequency_cm-1": 13, "speed_km_per_s": 1.8, "lifetime_ps": 43, "percent_of_heat": 1.5}, {"branch": 1, "at": "q = (0, 1/5, 1/5)", "equivalent_wavevectors": 4, "frequency_cm-1": 12, "speed_km_per_s": 1.6, "lifetime_ps": 30, "percent_of_heat": 1.4}, {"branch": 3, "at": "q = (1/15, 1/5, 0)", "equivalent_wavevectors": 4, "frequency_cm-1": 21, "speed_km_per_s": 2.4, "lifetime_ps": 13, "percent_of_heat": 1.1}, {"branch": 1, "at": "q = (0, 0, 1/5)", "equivalent_wavevectors": 2, "frequency_cm-1": 7, "speed_km_per_s": 1.1, "lifetime_ps": 78, "percent_of_heat": 1.1}, {"branch": 1, "at": "q = (1/15, 1/5, 0)", "equivalent_wavevectors": 4, "frequency_cm-1": 11, "speed_km_per_s": 1.4, "lifetime_ps": 29, "percent_of_heat": 0.9}, {"branch": 7, "at": "q = (1/5, 1/5, 1/5)", "equivalent_wavevectors": 8, "frequency_cm-1": 51, "speed_km_per_s": 2.2, "lifetime_ps": 7.4, "percent_of_heat": 0.8}], "heat_capacity_weighted_anharmonic_linewidth_percent_of_frequency": 5.2, "that_linewidth_without_four_phonon_scattering_percent": 2.8, "cubic_forces_at_classical_thermal_displacements_percent_of_harmonic": 22, "four_phonon_percent_of_heat_carrying_phonons_scattering": 21, "tunnelling_percent_of_conductivity": 8}, "ground_state": {"method": "r²SCAN", "program": "dft", "energy_above_hull_meV_per_atom": 1, "magnetic_order": "ferrimagnetic", "kind_of_order_is_decided_in_this_method": false}, "notes_on_the_results": {"notes": ["The conductivity would be 35% higher without four-phonon scattering, and 2% lower in the relaxation-time approximation.", "Our own correction for the longest sound waves, which phono3py's mesh samples poorly, gives 5% of the conductivity.", "The grains' walls are taken to scatter every phonon. The conductivity in grains includes 0.07 W/(m K) of tunnelling, which was calculated again with the walls' scattering added to the modes' widths. The values by axis within one grain include tunnelling.", "Tunnelling isn't calculated again for the mean values without four-phonon scattering and with one isotope of each element, but is held at 0.07 W/(m K).", "By the fitted force constants, the lowest optical mode at Γ is 29 cm⁻¹, moving the atoms mostly along c, with 60% of its kinetic energy on Tl and 26% on Pa; and the lowest mode of the waves that double the cell, at the zone-boundary point q = (1, 0, 0) ≡ (0, 1, 0), is 10 cm⁻¹, moving the atoms mostly along c, with 38% of its kinetic energy on Pa, 37% on Tl and 16% on S (11% on S2). Under 40 cm⁻¹ the fit can be off by tens of cm⁻¹, and can hide a weak instability. A mode can be low because its atoms are heavy, so these shares needn't show which atom is held most loosely.", "At 300 K its phonons are strongly damped. Heat then also shifts their frequencies, which is left out, and can change the value by a third or more.", "In its harmonic spectrum, by frozen waves, a mode at Γ or on the zone's boundary is too soft, beside the calculation's noise, to be sure of its frequency or that it's real.", "The remaining notes are on the crystal's structure and ground state.", "The ground state's moments on protactinium are the spins alone, without the orbital moments that spin–orbit coupling brings. The real moments on protactinium, and their order, may be quite different, or they may vanish.", "The magnetic order is undecided, since the lowest states are too close to rank with confidence."]}, "run_times": {"this_property": ["Drawing of randomly displaced supercells: 1 s on 4 vCPUs (AMD EPYC).", "r²SCAN single point, 122 runs (spin-polarised): from 30 s (60 atoms, 2×2×2 k-mesh) to 6.2 min (60 atoms, 40 k-points) on 16 vCPUs, summing to 4.7 h.", "phono3py and FourPhonon, phonon Boltzmann transport with three-phonon scattering and randomly sampled four-phonon processes, after a fit of force constants to given forces (12 atoms, 750 three-phonon q-points): 3.8 min on 16 vCPUs (AMD EPYC).", "Together these used 76 vCPU-hours."]}}